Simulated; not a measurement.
{"formula": "Y2Mg3Pt4", "space_group": "P2_1/c", "property": "orbital make-up of the electronic states", "method": {"name": "r²SCAN, with Löwdin's projections of the states", "program": "our DFT code", "known_error": "In our tests on 61 crystals, our DFT code and VASP agreed within 0.05 eV on a centre and 1 point on a share nine times in ten, but another choice of orbitals often changes a share by 10 to 60% of itself, and typically moves a centre by 0.1 eV, or by 0.3 for an early metal's d and 0.7 for a metal's p."}, "notes": ["Our DFT code projects the states on free atoms' orbitals, made orthogonal by Löwdin's method, and our own script averages over energy, so counts and shares are approximate.", "A shell's centre is the mean energy of the middle 80% of its filled states, over all its element's atoms, and its marks are the means around their 10% and 90% points. Its count includes its share of the bonds, so a formally empty shell has one too.", "Energies are from the Fermi level, and states are counted down to −12 eV, or −17 for Y 4d. A shell may have gaps between its marks, so its centre is a mean and needn't be a level. Weight in a distant band can pull a mark far out, and the centre too.", "Densities of states are of both spins, and are converged to about 5%, except beside narrow peaks and in dips. Those at the Fermi level are averaged over about 0.1 eV, so beside a steep edge they take in its tail.", "The d shell of Y is wide enough to take in part of the neighbours' states, so its weight in the filled states and at the Fermi level can be too high.", "These states are calculated without spin–orbit coupling, which would split Pt 5d."], "caution": "Some of these results are doubtful; see the notes after them.", "structure": {"cell": {"a": 7.252, "b": 7.247, "c": 7.108, "beta": 110.08}, "sites": [["Y", "4e", 0.3098, 0.1745, 0.4441], ["Mg", "2a", 0, 0, 0], ["Mg", "4e", 0.2444, 0.6702, 0.254], ["Pt", "4e", 0.0129, 0.1362, 0.6356], ["Pt", "4e", 0.4246, 0.538, 0.6544]], "relaxed_in": "r²SCAN", "starting_structure": "a calculated one from the Alexandria database"}, "values": {"filled_shells": {"Y 4d": {"electrons_per_atom": 2.1, "centre_eV": -3.0, "lower_mark_eV": -5.0, "upper_mark_eV": -0.5}, "Pt 5d": {"electrons_per_atom": 9.3, "centre_eV": -3.31, "lower_mark_eV": -4.5, "upper_mark_eV": -2.2}}, "states_at_the_fermi_level_per_eV_per_atom": 0.37, "mean_states_per_eV_per_atom_in_ranges_from_the_fermi_level": {"−1.5 to 0 eV": 0.31, "−0.3 to 0 eV": 0.33, "0 to 0.3 eV": 0.4, "0 to 1.5 eV": 0.51}, "shares_at_the_fermi_level_percent": {"Y 4d": 32, "Pt 5d": 17, "the rest": 51}, "states_at_the_fermi_level_per_eV_per_atom_of_its_element": {"Y 4d": 0.53, "Pt 5d": 0.14}}, "ground_state": {"method": "r²SCAN", "program": "our DFT code", "energy_above_hull_meV_per_atom": 26, "magnetic_order": "none"}, "notes_on_the_results": {"notes": ["Within 1.5 eV of the Fermi level the density of states, per eV and atom and averaged over about 0.1 eV, is highest (0.66) at the upper end of that range. Within 1.5 eV of the Fermi level it is lowest (0.24) at −1.35 eV.", "The rest of the states lies in shells that aren't named, such as most elements' outer s, or in no orbital, as between the atoms. At the Fermi level it is so large that the named shells are a poor description. Most metals' empty p shells aren't projected on, so their neighbours' counts and shares take in part of that weight."]}, "run_times": {"this_property": ["Our DFT code, r²SCAN single point with density of states (18 atoms, 150 k-points, 900-point k-mesh for the density of states): 63 s on 16 vCPUs (AMD EPYC)."]}}